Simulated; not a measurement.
{"formula": "Mg2CoRh9", "space_group": "P4/mmm", "property": "magnetic ground state among collinear orders", "method": {"name": "r²SCAN", "program": "dft", "known_error": "On metals of V to Ni other than oxides and halides in our tests, it told rightly whether a magnet has a net moment or is an antiferromagnet in 82 of 96, made strong magnets' net moments 14% too large on average, and gave moments to 13 of 22 that have no magnetic order. Its competing phases and elements may have used any of our builds. Put on one zero, their energies agreed within 0.13 meV per atom in nine of ten, but about one magnetic run in fifty ended in another state."}, "notes": ["The moments are spins alone, and a site's is that within a sphere whose radius is about 0.4 of its atom's shortest bond.", "A label such as Rh1 counts that element's sites, in the structure's order.", "r²SCAN puts the magnetic metals Cr, Fe and Co too low in energy beside many of their compounds, so one that has been made can seem unstable, most of all where that element is among its competing phases.", "Plain r²SCAN's moments in the antiferromagnetic metals that we tested were about right where the measured ones are large, but 1 to 2 μB too high where those are about 2 μB or less. Plain r²SCAN also gives moments, small or large, to many metals that have no magnetic order."], "caution": "Some of these results are doubtful; see the notes after them.", "structure": {"cell": {"a": 3.795, "c": 11.555}, "sites": [["Mg", "2g", 0, 0, 0.331], ["Co", "1a", 0, 0, 0], ["Rh", "1c", 0.5, 0.5, 0], ["Rh", "2e", 0, 0.5, 0.5], ["Rh", "2h", 0.5, 0.5, 0.329], ["Rh", "4i", 0, 0.5, 0.1585]], "relaxed_in": "r²SCAN", "starting_structure": "a calculated one from the Alexandria database"}, "values": {"magnetic_order": "antiferromagnetic", "kind_of_order_is_decided_in_this_method": false, "net_moment_μB_per_formula_unit": 0.0, "site_moments_μB": {"Co": [2.2, -2.2], "Rh1": [0.5, -0.5], "Rh3": [0.11, -0.11], "Rh4": [0.34, -0.34]}, "list_of_orders": [{"order": "parallel spins", "energy_meV_per_magnetic_atom": 0}, {"order": "the ground state's order (spins opposed in none of the Co–Co pairs at 3.79 Å and all at 11.58 Å)", "energy_meV_per_magnetic_atom": 1.2}, {"order": "spins opposed in 1/4 of the Co–Co pairs at 3.79 Å and none at 11.58 Å", "energy_meV_per_magnetic_atom": 58}, {"order": "spins opposed in half of the Co–Co pairs at 3.79 Å and all at 11.58 Å", "energy_meV_per_magnetic_atom": 85}, {"order": "spins opposed in all of the Co–Co pairs at 3.79 Å and all at 11.58 Å", "energy_meV_per_magnetic_atom": 159}]}, "ground_state": {"method": "r²SCAN", "program": "dft", "energy_above_hull_meV_per_atom": 66}, "notes_on_the_results": {"notes": ["By their coarse meshes of k-points, the list's energies can be several meV off.", "The magnetic order is undecided, since the lowest states are too close to rank with confidence. One of them has a net moment of 4.1 μB per formula unit, and the values are for another. Spins are parallel out to 11.38 Å, and opposed in all of the Co–Co pairs at 11.56 Å and in none at 12.00 Å. The spins form alternating (001) layers, 11.6 Å apart.", "This is the lowest state found from nine collinear starts. The list's distances and energies, per Co, are from rougher runs with fewer k-points, on the structure relaxed from parallel spins. With the two compared states relaxed and with the full k-points, this state lies 2.2 meV per Co below parallel spins. The list leaves out further states, from +87 up."]}}